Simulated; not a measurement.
{"formula": "FeSb(PO4)2", "space_group": "P2_1/m", "property": "Bader charges", "method": {"name": "r²SCAN+U+rVV10 (U = 2.5 eV on Fe), with Bader's analysis of the density", "program": "our DFT code", "known_error": "In our tests on over 100 crystals, our DFT code's and VASP's mean charges of an element differed by 0.01 e in the median, and by about 0.3 e at most, in perchlorates, where our DFT code's match a calculation with all the electrons."}, "notes": ["A Bader charge is not an oxidation state: in a salt it's usually smaller, and in an alloy it also counts how the atoms share the space.", "Our own script averages the atoms' charges, and gives any maximum of the density on a bond between two like atoms of a non-metal or metalloid to those atoms.", "The values leave out spin–orbit coupling.", "The remaining notes are on the crystal's structure and ground state.", "In our tests on oxides, the gap in r²SCAN with a U missed measured ones by 0.5 eV on average, and was about as often too wide as too narrow.", "r²SCAN+U+rVV10 can choose the wrong magnetic order, or give one to a crystal that really has none."], "caution": "The crystal's structure or ground state is in some doubt; see the notes after the results.", "values": {"mean_charges_e": {"Fe": 2.03, "Sb": 2.13, "P": 3.88, "O": -1.49}, "mean_basin_volumes_Å3": {"Fe": 8.6, "Sb": 17.1, "P": 2.8, "O": 14.8}}, "structure": {"cell": {"a": 4.86, "b": 6.319, "c": 9.874, "beta": 99.29}, "sites": [["Fe", "2e", 0.1522, 0.25, 0.2087], ["Sb", "2e", 0.2713, 0.25, 0.6723], ["P", "2e", 0.7583, 0.25, 0.3966], ["P", "2e", 0.854, 0.25, 0.8918], ["O", "2e", 0.1538, 0.25, 0.8553], ["O", "2e", 0.442, 0.25, 0.3724], ["O", "2e", 0.8603, 0.25, 0.5501], ["O", "2e", 0.8852, 0.25, 0.0479], ["O", "4f", 0.1166, 0.5678, 0.6798], ["O", "4f", 0.3025, 0.55, 0.1694]], "relaxed_in": "r²SCAN+U+rVV10 (U = 2.5 eV on Fe)", "starting_structure": "a calculated one from the Materials Project"}, "ground_state": {"method": "r²SCAN+U+rVV10", "program": "our DFT code", "energy_above_hull_meV_per_atom": 44, "magnetic_order": "antiferromagnetic"}, "notes_on_the_results": {"notes": ["The remaining notes are on the crystal's structure and ground state.", "The crystal's relaxation moved far from the starting structure.", "The crystal's strongest bonds, judged by their lengths, formed layers before its relaxation, and now form a three-dimensional network."]}, "run_times": {"this_property": ["Our DFT code, r²SCAN+U+rVV10 single point with Bader charges (48 atoms, 72 k-points, spin-polarised): 90 s on 16 vCPUs (AMD EPYC)."]}}